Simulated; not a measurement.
{"formula": "KSr2RuO5", "space_group": "Immm", "property": "relaxed structure and formation energy", "method": {"name": "r²SCAN", "program": "dft", "known_error": "On oxides and halides in our tests, it missed measured formation enthalpies by 0.07 eV per atom and volumes by 1% on average. Its competing phases and elements may have used any of our builds. Put on one zero, their energies agreed within 0.13 meV per atom in nine of ten, but about one magnetic run in fifty ended in another state."}, "notes": ["A learned potential took the relaxation's first steps, and DFT finished it. No distortion of lower symmetry was looked for, except any that an order of spins or orbitals brings, so the crystal may be unstable against one.", "The hull is built from a list of measured and predicted phases of these elements, in the same method. Most of those were relaxed by a learned potential and then loosely by DFT, which in a few left the potential's cell as it was.", "In our tests the cohesive energies of 22 transition metals missed by 0.4 eV per atom on average, and a compound carries its elements' errors in proportion.", "A label such as O1 counts that element's sites, in the structure's order.", "The formation energy is relative to bcc K, fcc Sr (ferromagnetic in r²SCAN, unlike the real metal; the moments lower that metal by about 8 meV per Sr atom), hcp Ru and O₂ molecules.", "Our list of phases has no other structure of this formula, so none was compared.", "Its gap is called direct or indirect in the zone of the magnetic cell, which is twice as large as the crystal's primitive cell and folds its bands.", "The calculation leaves out spin–orbit coupling, which is strong on Ru, and can change or remove the moments, and with them the order and any gap.", "r²SCAN can choose the wrong magnetic order, or give one to a crystal that really has none."], "caution": "Some of these results are doubtful; see the notes after them.", "values": {"formation_energy_eV_per_atom": -2.19, "energy_above_hull_meV_per_atom": 0, "cohesive_energy_eV_per_atom": 4.96, "band_gap_eV": 1.43, "gap_is_direct": false, "least_direct_gap_eV": 1.5, "density_g_per_cm3": 4.84, "volume_Å3_per_atom": 15.08, "magnetic_order": "antiferromagnetic", "kind_of_order_is_decided_in_this_method": true, "net_moment_μB_per_formula_unit": 0.0, "dimensions_of_bonding": 3, "is_polar": false, "nearest_neighbours_Å": {"Ru–O": 1.94, "Sr–O": 2.45, "K–O": 2.98}, "neighbours": {"K": "10 O (8 at 2.98 and 2 at 3.06 Å)", "Sr": "7 O (2 at 2.45, 1 at 2.51 and 4 at 2.59 Å)", "Ru": "6 O (2 at 1.94 and 4 at 1.97 Å) [RuO₆ octahedron, angles 85 to 95°]", "O1": "2 Ru at 1.94 Å (180° apart), 2 Sr at 2.51 Å and 2 K at 3.06 Å", "O2": "1 Ru at 1.97 Å, 3 Sr (1 at 2.45 and 2 at 2.59 Å) and 2 K at 2.98 Å"}, "shortest_distances_of_other_pairs_Å": {"Sr–Ru": 3.18, "K–Ru": 3.63, "Sr–Sr": 3.69, "K–Sr": 3.73, "K–K": 3.88, "Ru–Ru": 3.88}, "lowest_mixture_of_other_formulas": [{"formula": "Sr4Ru2O9", "space_group": "P321", "share_of_atoms": 0.556, "formation_energy_eV_per_atom": -2.319, "structure_is_from": "the Materials Project"}, {"formula": "K3Sr2RuO6", "space_group": "C2/m", "share_of_atoms": 0.444, "formation_energy_eV_per_atom": -1.997, "structure_is_from": "Alexandria"}], "energy_above_that_mixture_meV_per_atom": -14}, "structure": {"cell": {"a": 3.882, "b": 6.127, "c": 11.411}, "sites": [["K", "2a", 0, 0, 0], ["Sr", "4j", 0.5, 0, 0.2796], ["Ru", "2c", 0.5, 0.5, 0], ["O", "2d", 0.5, 0, 0.5], ["O", "8l", 0, 0.2182, 0.3728]], "relaxed_in": "r²SCAN", "before_relaxation": {"source": "a calculated one from the Alexandria database", "space_group": "Immm", "cell": {"a": 3.974, "b": 6.2, "c": 11.481}, "sites": [["K", "2a", 0, 0, 0], ["Sr", "4j", 0.5, 0, 0.281], ["Ru", "2c", 0.5, 0.5, 0], ["O", "2d", 0.5, 0, 0.5], ["O", "8l", 0, 0.2181, 0.3718]]}}, "notes_on_the_results": {"notes": ["Through its 7 O, Sr shares faces with 2 Ru, edges with 6 Sr, and corners with 1 Sr and 2 Ru. Through its 6 O, Ru shares faces with 4 Sr, and corners with 4 Sr and 2 Ru (Ru–O–Ru 180°). That count leaves out K.", "The relaxed crystal is itself among the listed phases, one from Alexandria.", "Without a U, the gap in r²SCAN of a compound with moments on an open d shell can be several times too narrow."]}, "run_times": {"relaxation_and_ground_state": ["The learned potential PET-MAD, first guess at the structure, which DFT may not use (9 atoms): 15 s on 4 vCPUs (AMD EPYC).", "r²SCAN single point, 10 runs: from 7 s (9 atoms, 96 k-points, light settings) to 30 s (9 atoms, 360 k-points, spin-polarised) on 4 vCPUs (Intel Xeon), summing to 3.0 min.", "r²SCAN single point, 2 runs (spin-polarised): 15 s (18 atoms, 150 k-points) and 30 s (36 atoms, 40 k-points, light settings) on 16 vCPUs (Intel Xeon).", "r²SCAN relaxation, 2 runs (spin-polarised, 6 steps): 9 s (9 atoms, 135 k-points) and 13 s (18 atoms, 32 k-points) on 16 vCPUs (Intel Xeon).", "r²SCAN single point with band energies, 2 runs (18 atoms, 150 k-points, spin-polarised): 13 s (bands at 70 k-points) and 16 s (bands at 31 k-points) on 16 vCPUs (AMD EPYC).", "Together these used 39 vCPU-minutes."]}}